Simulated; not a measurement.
{"formula": "K6OCl4", "space_group": "R-3c", "property": "electric field gradients and quadrupole couplings", "method": {"name": "r²SCAN+rVV10", "program": "dft", "known_error": "In our tests on 74 crystals, 83 quadrupole couplings of various elements lay typically 10% from the measured ones, and within 25% four times in five, though small ones can be far off."}, "notes": ["The gradients are for atoms at rest. Vzz is the tensor's principal value of largest size. A coupling is the size of eQVzz/h, for the isotope's tabulated quadrupole moment Q (Stone, IAEA, INDC(NDS)-0833, 2021). A site's number counts its element's sites in the structure's order.", "The remaining notes are on the crystal's structure and ground state.", "The gap in r²SCAN+rVV10 is typically 20 to 30% too narrow, by our tests."], "values": {"sites": {"K": {"Vzz_1e21_V_per_m2": -3.2, "asymmetry": 0.45, "isotope": "39K", "quadrupole_coupling_size_MHz": 4.67, "highest_NQR_line_MHz": 2.41}, "O": {"Vzz_1e21_V_per_m2": -0.4, "asymmetry": 0.0, "isotope": "17O", "quadrupole_coupling_size_MHz": 0.247, "highest_NQR_line_MHz": 0.074}, "Cl1": {"Vzz_1e21_V_per_m2": -1.44, "asymmetry": 0.0, "Vzz_axis": "along c", "isotope": "35Cl", "quadrupole_coupling_size_MHz": 2.84, "highest_NQR_line_MHz": 1.42}, "Cl2": {"Vzz_1e21_V_per_m2": -0.72, "asymmetry": 0.35, "Vzz_axis": "at 18° to its shortest bond (to K)", "isotope": "35Cl", "quadrupole_coupling_size_MHz": 1.43, "highest_NQR_line_MHz": 0.727}}}, "structure": {"cell": {"a": 11.897, "c": 15.037}, "sites": [["K", "36f", 0.0262, 0.1843, 0.4011], ["O", "6b", 0, 0, 0], ["Cl", "6a", 0, 0, 0.25], ["Cl", "18e", 0.3705, 0, 0.25]], "relaxed_in": "r²SCAN+rVV10", "starting_structure": "a calculated one from the Alexandria database"}, "ground_state": {"method": "r²SCAN+rVV10", "program": "dft", "energy_above_hull_meV_per_atom": 5, "magnetic_order": "none"}, "notes_on_the_results": {"notes": ["By Löwdin's projections, Cl1's p orbital along the axis of Vzz holds 1.93 electrons, and the two across it 1.94 each on average; Cl2's p orbital along the axis of Vzz holds 1.93 electrons, and the two across it 1.93 each on average. These counts move charge from anions to cations, so they compare only between sites with like neighbours, and to about 0.03 electron. In our tests an imbalance of under 0.2 electron followed the gradient poorly."]}, "run_times": {"this_property": ["r²SCAN+rVV10 single point with electric field gradients (22 atoms, 80 k-points): 7 s on 16 vCPUs (AMD EPYC).", "r²SCAN+rVV10 single point (22 atoms, 80 k-points): 19 s on 16 vCPUs (Intel Xeon).", "Together these used 6.9 vCPU-minutes."]}}